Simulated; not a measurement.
{"property": "capture of carriers at a defect's level", "host": "bulk 2H-WSe₂", "formula": "WSe2", "space_group": "P6_3/mmc", "defect": "Re on a site of W", "symbol": "Re_W", "level": "(0/-1)", "series": ["Capture at the levels of Re_W in bulk 2H-WSe₂", "Capture at the (0/-1) level of Re_W in bulk 2H-WSe₂, alone and with a neighbouring defect", "Capture at the (0/-1) level of defects on a site of W in bulk 2H-WSe₂", "Capture at the (0/-1) level of Re on a cation's site, in several hosts"], "method": "Every value is calculated by DFT, and not measured, in our plane-wave PAW DFT code. Each is under its method's name: the screened hybrid HSE06; DD-r²SCAN, which is r²SCAN with a share of 1/ε∞ = 0.084 of unscreened exact exchange; the middle-range hybrid HISS; or plain r²SCAN, whose gap is too narrow. The cell has 120 sites, on the measured lattice (Schutte et al., Journal of Solid State Chemistry, 1987, doi:10.1016/0022-4596(87)90057-0), with one mean-value k-point and smooth cutoffs centred on 330 eV (HSE06 and HISS) and 420 eV (DD-r²SCAN and r²SCAN). The defect's runs and the band edges take large frozen cores for Se. Each charge's start came from a search of many sites, shapes and spins in r²SCAN and HSE06, on an earlier build. HSE06 relaxed those starts. To find two states that a downhill path joins, one charge's structure is then given the other charge and relaxed. Each method relaxed both states at those spins, and followed each along the line through the minima, with closed shells kept unpolarised. Lower electronic states were searched for at both minima's structures, and not at the other points. The points take a looser SCF tolerance than the default, which moved a test's energy by under 0.2 meV. Where the carrier leaves its orbital on the defect, the difference of the two curves is extended as a straight line. Levels have Kumagai and Oba's correction (Phys. Rev. B 89, 195205), and count from that method's own band edges. The ions beyond the cell are added, as a second vibration that a point charge displaces, to the relaxation energies, Huang–Rhys factors, light, barriers and cross-sections. Cross-sections follow Alkauskas, Yan and Van de Walle (Phys. Rev. B 90, 075202), on each method's anharmonic curves. All take HSE06's electron–phonon coupling with the bands within 26 meV of the edge, uncorrected for the cell's charge, and a point charge's Sommerfeld factor at HSE06's harmonic mean mass. That analysis is by our own code. There is no spin–orbit coupling, dispersion term, vibrational entropy or narrowing of the gap by vibrations.", "lab_check": {"result": "This kind missed most of the marks that were set before it was compared with measurements. Only its levels passed. The figures are HSE06's, mostly for Si, Ge and GaN, and no gate oxide or silicon nitride was checked.", "levels": "Passed in HSE06 and DD-r²SCAN, and missed in the other two. 55 of 57 were found, and missed by 0.13 eV on average (10% of the gap), and by up to 0.67. DD-r²SCAN's missed by 0.13, HISS's by 0.18 and r²SCAN's by 0.28. Differences within a host missed by 0.14 eV, which is 90% of their mean size, though those over 0.2 eV had the right sign in 93% of pairs. The only three in oxides (Ga₂O₃ and ZnO) were all about 0.4 eV too shallow (34 to 71% of their depth). HSE06's gaps of GaN and AlN are 8% too narrow, and the other hybrids' 5 to 16% too wide. Oxides' gaps may be further off.", "relaxation_energies": "Missed. 20 were too large by 0.17 eV on average (53% of the measured mean), as an offset and not a factor, and the other hybrids' were larger still. In GaN about 0.07 eV of that comes from how the measured ones are defined. Changes within a host were good to 28%, and those over 0.1 eV had the right sign in 96% of pairs. Ten phonon energies were 37% too low, largely as they leave out the ions beyond the cell.", "light": "Missed. All 16 energies were too low, by 0.45 eV on average (17%; DD-r²SCAN's missed by 12% and HISS's by 11%) and by up to 1.3 in ZnO, though changes over 0.2 eV within a host all had the right sign. Ten widths in GaN were within 11% on average, but their order was unreliable.", "cross_sections": "Missed badly. 30 of 44 got a value. The 16 that release under three times their relaxation energy were off by a median factor of 10, and by up to 10⁵. The other 14 were off by a median factor of about 6,000, and by up to 10¹⁰ or more, nearly all too low, as were all 7 at attractive centres.", "barriers": "Missed. The cross-sections' own had a value for only 11, which missed by 0.02 eV on average, or as much as their size. Of the 16 classical barriers on the curves, 8 were under 0.1 eV, and the rest were 0.12 to 2.3 eV. So a high barrier or a small cross-section here doesn't show that the real capture is slow."}, "known_error": "A random sample, of 69 levels of 25 defects, was repeated in HSE06 in a cell about twice as large, at one k-point. In gaps over 2 eV the levels moved by 0.3% of the gap on average, the relaxation energies by 1.5% of their mean and the barriers by 5% of theirs. In narrower gaps those were 1.3%, 7% and 27%, the last mostly in a few cases. Cross-sections typically moved under twofold, but at worst by over 10⁵ (in Ge). By the later, fuller set of those repeats, about one in nine distances between the minima, and one in seven Huang–Rhys factors, moved by 10% or more. Searching 26 crossings in all coordinates changed their barriers by about 20% of their mean, and lowered 5 by over 0.1 eV. In a small cell, VASP's HSE06 repeated 172 sums of the two relaxation energies to 0.3% of their mean in the wider gaps, and to 0.5% in the narrower. In one more it ended in another electronic state, and was 55% higher. A barrier that rests on an extended curve is rough. Searching 61 defects again, with three times the random moves, found a lower state at 7 of their 183 stable charges (4%).", "definitions": "Q is the mass-weighted distance along the straight line from the higher charge's minimum (x = 0) to the lower's (x = 1). A charge's relaxation energy is its energy at the other's structure above its own minimum. Its phonon energy is from the cell's curvature along Q about that minimum, and its Huang–Rhys factor counts the phonons in its relaxation. A barrier on the curves is the least classical energy at which the two states meet, with the carrier at its band's edge. Tunnelling or a crossing off the line can make a real activation energy far lower, and a repulsive centre's field adds to it. Marcus's is (released − λ)²/4λ, for the mean relaxation energy λ, where the two are within twofold. A capture is inverted if it releases more than the final charge's relaxation energy. Light's energies are vertical ones, between the level and that band's edge. They're given where they lie in the gap and both charges keep the carrier on the defect, and don't show that it glows. A width is at half height, for a Gaussian. It takes one vibration along the line for all those in the cell, and so is narrower than they would give wherever soft and stiff ones both take part. A cross-section is for direct capture by many phonons alone, into one final structure, and is the coefficient over √(3kT/m), with the density-of-states mass. It leaves out capture through excited or hydrogen-like states, other vibrations, Auger capture and light, so a real one can be far larger. The carrier is taken to be in its band, though many oxides trap holes by themselves. A host's atom between the sites, with an empty site beside it, has sometimes just swung aside by about 1 Å, with its bonds whole. A small v is a vacancy.", "notes_with_values_in_HSE06_unless_they_name_another_method": ["Some of these results are doubtful; see the notes after them."], "band_gap_eV": {"HSE06": 1.44, "DD-r²SCAN": 1.45, "HISS": 1.54, "r²SCAN": 1.08}, "level_above_valence_band_eV": {"HSE06": 1.39, "DD-r²SCAN": 1.4, "HISS": 1.42, "r²SCAN": 1.17}, "distance_between_the_minima_u½Å": {"HSE06": 2.93, "DD-r²SCAN": 2.74, "HISS": 2.96, "r²SCAN": 2.5}, "longest_move_of_an_atom_Å": {"HSE06": 0.14, "DD-r²SCAN": 0.13, "HISS": 0.14, "r²SCAN": 0.12}, "states": [{"charge": 0, "net_spin_μB": 1, "structure_in_HSE06": "One Re lies on a 6-fold site of W, with 6 Se at 2.46 to 2.52 Å and 2 W at 3.14 Å.", "relaxation_energy_eV": {"HSE06": 0.21, "DD-r²SCAN": 0.19, "HISS": 0.23, "r²SCAN": 0.14}, "phonon_energy_meV": {"HSE06": 14, "DD-r²SCAN": 14, "HISS": 14, "r²SCAN": 13}, "Huang_Rhys_factor": {"HSE06": 15.0, "DD-r²SCAN": 13.0, "HISS": 16.0, "r²SCAN": 11.0}}, {"charge": -1, "net_spin_μB": 0, "structure_in_HSE06": "One Re lies 0.30 Å from a 6-fold site of W, with 6 Se at 2.44 to 2.54 Å and 2 W at 3.00 to 3.01 Å.", "relaxation_is_a_rough_one_from_an_extended_curve_in": "r²SCAN", "relaxation_energy_eV": {"HSE06": 0.18, "DD-r²SCAN": 0.14, "HISS": 0.23, "r²SCAN": 0.09}, "phonon_energy_meV": {"HSE06": 15, "DD-r²SCAN": 14, "HISS": 16, "r²SCAN": 13}, "Huang_Rhys_factor": {"HSE06": 12.0, "DD-r²SCAN": 9.6, "HISS": 14.0, "r²SCAN": 7.0}}], "electron_capture": {"reaction": "Re_W(0) + e⁻ → Re_W(-1)", "centre": "neutral", "energy_released_eV": {"HSE06": 0.04, "DD-r²SCAN": 0.04, "HISS": 0.12, "r²SCAN": -0.09}, "barrier_on_the_curves_eV": {"HSE06": 0.03, "DD-r²SCAN": 0.02, "HISS": 0.01, "r²SCAN": 0.09}, "Marcus's_barrier_eV": {"HSE06": 0.03, "DD-r²SCAN": 0.02, "HISS": 0.01, "r²SCAN": 0.09}, "absorbed_light_that_frees_the_carrier_eV": {"HSE06": 0.26, "DD-r²SCAN": 0.23, "HISS": 0.35}, "direct_multiphonon_cross_section_at_300_K_cm²": {"HSE06": 3.2e-15, "DD-r²SCAN": 5.4e-15, "HISS": 8.2e-15}, "its_range_among_the_hybrids_in_decades": 0.4, "in_HSE06": {"coupling_eV_per_u½Å": 0.025, "coupling_taken_at": "Re_W(-1)", "Sommerfeld_factor_at_300_K": 1.0, "coefficient_at_300_K_cm³_per_s": 5.6e-08, "cross_section_cm²": {"150 K": 2.2e-15, "450 K": 3.1e-15}, "its_activation_energy_near_300_K_eV": 0.0}}, "hole_capture": {"reaction": "Re_W(-1) + h⁺ → Re_W(0)", "centre": "attractive", "energy_released_eV": {"HSE06": 1.39, "DD-r²SCAN": 1.4, "HISS": 1.42, "r²SCAN": 1.17}, "barrier_rests_on_an_extended_curve_in": "HSE06, DD-r²SCAN, HISS and r²SCAN", "barrier_on_the_curves_eV": {"HSE06": "over 2.5", "DD-r²SCAN": "over 2.5", "HISS": "1.9 to over 2.5, by where the extension begins", "r²SCAN": 2.25}, "Marcus's_barrier_eV": {"HSE06": 1.81, "DD-r²SCAN": 2.37, "HISS": 1.53, "r²SCAN": 2.46}, "emitted_light_eV": {"HSE06": 1.18, "DD-r²SCAN": 1.22, "HISS": 1.19, "r²SCAN": 1.03}, "its_width_at_0_K_eV": {"HSE06": 0.13, "DD-r²SCAN": 0.13, "HISS": 0.14, "r²SCAN": 0.11}, "doubts_on_the_cross_section": "In HSE06 the capture releases over three times its relaxation energy, where one vibration gives far too little, and other routes usually take over. An attractive centre often captures much faster through its hydrogen-like states.", "direct_multiphonon_cross_section_at_300_K_cm²": {"HSE06": "under 1e-24", "DD-r²SCAN": "under 1e-24", "r²SCAN": "under 1e-24"}, "in_HSE06": {"coupling_eV_per_u½Å": 0.0093, "coupling_taken_at": "Re_W(0)", "Sommerfeld_factor_at_300_K": 12.0}}, "agreement_between_methods": {"the_level_lies": {"in the gap's upper half": "HSE06, DD-r²SCAN and HISS", "outside the gap": "r²SCAN"}, "the_lower_barrier_on_the_curves_is": {"the electron's": "HSE06, DD-r²SCAN and r²SCAN"}, "the_electron's_capture_is": {"not inverted": "HSE06, DD-r²SCAN, HISS and r²SCAN"}, "the_hole's_capture_is": {"inverted": "HSE06, DD-r²SCAN, HISS and r²SCAN"}, "range_of_λ_among_the_hybrids_as_percent_of_its_mean": 35}, "atoms_in_HSE06": {"orbital_that_takes_the_carrier": "By Löwdin's projections at x = 0.5 and one k-point, which can make like atoms differ, it has 32% on Re1 (mostly d), 12% on W5 (mostly d) and 12% on W6 (mostly d), and 9% on the half of the atoms that is furthest from the defect.", "bonds_and_near_distances_that_change_most_Å_from_0_to_-1": ["Re1–W6 3.49 → 3.67", "Re1–W5 3.49 → 3.66", "Se1–Re1 2.464 → 2.440", "Se2–Re1 2.464 → 2.441", "Se6–Re1 2.519 → 2.539", "Se5–Re1 2.518 → 2.539", "Se3–Re1 2.517 → 2.537", "Se4–Re1 2.517 → 2.537"], "columns": "atom | place at x = 0, in Å from the defect's middle | move to x = 1, in Å | moments at x = 0 and 1, in μB | Bader charges likewise", "nearest_atoms": ["Re1 | 0.00 0.00 0.00 | -0.12 0.07 0.00 | 0.48 0.00 | 0.68 0.62", "Se1 | -1.55 0.89 -1.70 | -0.04 0.02 -0.06 | 0.02 0.00 | -0.50 -0.52", "Se2 | -1.55 0.89 1.70 | -0.04 0.02 0.06 | 0.02 0.00 | -0.50 -0.52", "Se3 | 0.18 -1.93 1.61 | 0.03 0.04 -0.04 | 0.03 0.00 | -0.52 -0.54", "Se4 | 0.17 -1.93 -1.61 | 0.03 0.04 0.04 | 0.03 0.00 | -0.52 -0.54", "Se5 | 1.76 0.81 -1.61 | -0.01 -0.05 0.04 | 0.03 0.00 | -0.52 -0.54", "Se6 | 1.76 0.81 1.61 | -0.01 -0.05 -0.04 | 0.03 0.00 | -0.52 -0.54", "W1 | -1.52 2.75 0.00 | -0.02 -0.03 0.00 | -0.01 0.00 | 1.18 1.16", "W2 | -3.14 -0.06 0.00 | 0.01 0.03 0.00 | -0.01 0.00 | 1.18 1.16", "W3 | -1.49 -2.91 0.00 | 0.01 0.01 0.00 | -0.02 0.00 | 1.21 1.21", "W4 | 1.78 2.74 0.00 | 0.00 -0.02 0.00 | -0.02 0.00 | 1.21 1.21", "W5 | 1.85 -2.96 0.00 | 0.05 -0.03 0.00 | 0.17 0.00 | 1.17 1.15", "W6 | 3.49 -0.12 0.00 | 0.05 -0.03 0.00 | 0.17 0.00 | 1.17 1.15"]}, "curves_in_HSE06": {"columns": "x | Q in u½Å | the cell's energy in eV above its own minimum, of Re_W(0) | of Re_W(-1). Brackets mark a point that the curve leaves out, as one charge's electrons are changing their state there or before it, and a dash one that wasn't obtained.", "points": ["-5.00 | -14.62 | (2.638) | –", "-4.18 | -12.24 | (1.534) | –", "-2.06 | -6.02 | (0.229) | (0.449)", "-0.83 | -2.44 | 0.113 | (0.390)", "0.00 | 0.00 | 0.000 | 0.179", "0.25 | 0.73 | 0.012 | 0.110", "0.50 | 1.46 | 0.051 | 0.052", "0.75 | 2.19 | 0.117 | 0.014", "1.00 | 2.93 | 0.212 | 0.000", "1.81 | 5.29 | 0.724 | 0.167", "2.51 | 7.35 | 1.422 | 0.618", "3.24 | 9.47 | (2.352) | 1.407", "4.00 | 11.69 | – | 2.601"]}, "host_crystal": {"primitive_cell_Å": ["3.2820 0.0000 0.0000", "-1.6410 2.8423 0.0000", "0.0000 0.0000 12.9600"], "supercell_matrix": [[0, -4, 0], [1, 0, 1], [-5, -3, 0]], "nearest_image_Å": 13.1, "means_over_directions_in_r²SCAN": {"optical_permittivity": 11.97, "static_permittivity": 12.1, "mean_longitudinal_optical_phonon_meV": 32}, "masses_of_one_band_and_valley_in_HSE06": {"electron": {"density_of_states": 0.44, "harmonic_mean": 0.44}, "hole": {"density_of_states": 0.75, "harmonic_mean": 0.74}}}, "notes_on_the_results": {"notes_with_values_in_HSE06_unless_they_name_another_method": ["At the other charge's structure Re_W(-1) has a lower electronic state than the one whose values are given: by 0.05 eV in HISS (net spin 0 μB).", "In HISS the range of the hole's barrier includes an extension from a point at which two orbitals seem to mix, which tends to be too high.", "In r²SCAN the level lies outside the gap, so one of the two charges would give up its carrier to a band.", "This donor's level is probably too deep, as a hybrid in a small cell can bind a shallow donor's electron too tightly."]}, "run_times": ["HSE06 relaxation and search for lower electronic states in our DFT code, 3 runs (120 atoms): 23 to 44 s each on one H100.", "HSE06 in our DFT code: both charges' relaxations, the points of both curves, and the searches for lower electronic states (120 atoms): 175 s on one H100.", "HSE06 relaxation of the perfect supercell, and band edges in the primitive cell, in our DFT code (120 atoms): 12 s on one H100.", "HSE06 electron–phonon couplings with the band edges in our DFT code (120 atoms): 119 s on one H100.", "DD-r²SCAN in our DFT code: both charges' relaxations, the points of both curves, and the searches for lower electronic states (120 atoms): 245 s on one H100.", "DD-r²SCAN relaxation of the perfect supercell, and band edges in the primitive cell, in our DFT code (120 atoms): 13 s on one H100.", "HISS in our DFT code: both charges' relaxations, the points of both curves, and the searches for lower electronic states (120 atoms): 280 s on one H100.", "HISS relaxation of the perfect supercell, and band edges in the primitive cell, in our DFT code (120 atoms): 25 s on one H100.", "r²SCAN in our DFT code: both charges' relaxations, the points of both curves, and the searches for lower electronic states (120 atoms): 983 s on 32 vCPUs (AMD EPYC 9755).", "r²SCAN relaxation of the perfect supercell, and band edges in the primitive cell, in our DFT code (120 atoms): 17 s on 32 vCPUs (AMD EPYC 9755)."]}